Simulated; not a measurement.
{"formula": "La2MgTcO6", "space_group": "C2/m", "property": "effective masses", "method": {"name": "r²SCAN without spin–orbit coupling or phonons, as the bare bands' conductivity masses, averaged over each edge's carriers at 300 K", "program": "The DFT code and BoltzTraP2 26.3.1"}, "notes": ["A carrier's mass is the harmonic mean over directions.", "The distance to the next band is the least at one k-point, among the states within 0.1 eV of the edge.", "The masses are averaged over magnetic domains.", "The moments are held in their order, which a real crystal may have lost at 300 K. Another order, even of nearly the same energy, can halve or double a heavy mass.", "The remaining notes are on the crystal's structure and ground state.", "r²SCAN can choose the wrong magnetic order, or give one to a crystal that really has none."], "caution": "Some of these results are doubtful; see the notes after them.", "structure": {"cell": {"a": 9.731, "b": 5.573, "c": 5.647, "beta": 125.47}, "sites": [["La", "4i", 0.2503, 0, 0.7611], ["Mg", "2a", 0, 0, 0], ["Tc", "2d", 0, 0.5, 0.5], ["O", "4i", 0.254, 0, 0.3442], ["O", "8j", 0.0506, 0.2518, 0.7979]], "relaxed_in": "r²SCAN", "starting_structure": "a calculated one from the Open Quantum Materials Database"}, "values": {"electron_mass_mₑ": 3.4, "electron_masses_by_direction_mₑ": {"at 9° from the normal to the bc plane": 2.5, "at 9° from c": 4.2, "along b": 4.2}, "electron_density_of_states_mass_mₑ": 4.1, "effective_density_of_conduction_states_at_300_K_per_cm3": 2.1e+20, "distance_to_the_next_conduction_band_of_its_spin_eV": 0.11, "hole_mass_mₑ": 4.1, "hole_masses_by_direction_mₑ": {"at 6° from the normal to the bc plane": 2.6, "at 6° from c": 5.5, "along b": 5.8}, "hole_density_of_states_mass_mₑ": 4.9, "effective_density_of_valence_states_at_300_K_per_cm3": 2.7e+20, "distance_to_the_next_valence_band_of_its_spin_eV": 0.16}, "ground_state": {"method": "r²SCAN", "program": "dft", "energy_above_hull_meV_per_atom": 9, "magnetic_order": "antiferromagnetic"}, "notes_on_the_results": {"notes": ["The gap of these bands, 1.87 eV, is well under HSE06's, 3.20, so their edges may be other states than the real ones, or have other shapes.", "The magnetic cell is twice as large as the crystal's primitive cell. That folds the bands, so the next band can be the same one, brought from another wavevector.", "The remaining notes are on the crystal's structure and ground state.", "The crystal lies 9 meV per atom above another structure of this formula, one from our own calculations in space group P2_1/c.", "Without a U, the gap in r²SCAN of a compound with moments on an open d shell can be several times too narrow."], "on_the_method": {"known_error": "We have no test on magnets or on bands as narrow as its electrons' and holes', whose masses depend strongly on the functional, and whose real carriers often hop as small polarons."}}, "run_times": {"this_property": ["r²SCAN single point with band energies, 5 runs (20 atoms, 192 k-points, spin-polarised): from 24 s (bands at 130 k-points) to 62 s (bands at 320 k-points) on 16 vCPUs, summing to 3.7 min.", "BoltzTraP2, band interpolation and Boltzmann transport (20 atoms, 12 bands, 501 irreducible k-points): 10 s on 4 vCPUs (Intel Xeon).", "Together these used 60 vCPU-minutes."]}}